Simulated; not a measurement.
{"formula": "Sc2OI3", "space_group": "C2/m", "property": "spin–orbit splittings at the band edges", "method": {"name": "r²SCAN with spin–orbit coupling", "program": "dft", "known_error": "In our tests on 11 semiconductors with no atom heavier than tellurium, r²SCAN's split-off energies were typically 5% under the measured ones (in Carrier and Wei, arXiv:cond-mat/0403409), while its gaps are usually too narrow, and its spin splittings have had only one test against measurement (Sakano et al., arXiv:1205.3005)."}, "notes": ["The bands, and so the gap, were made self-consistent with spin–orbit coupling, with no atom moved.", "The crystal has an inversion, which with time reversal keeps every level twofold, so no band's spins are split.", "Coordinates of k are in the reciprocal axes of the conventional cell."], "caution": "The crystal's structure or ground state is in some doubt; see the notes after the results.", "structure": {"cell": {"a": 18.465, "b": 3.828, "c": 10.501, "beta": 110.88}, "sites": [["Sc", "4i", 0.0731, 0, 0.4693], ["Sc", "4i", 0.4274, 0, 0.2652], ["O", "4i", 0.0439, 0, 0.641], ["I", "4i", 0.141, 0, 0.9571], ["I", "4i", 0.3006, 0, 0.3664], ["I", "4i", 0.4193, 0, 0.7482]], "relaxed_in": "r²SCAN+rVV10", "starting_structure": "a calculated one from the Open Quantum Materials Database"}, "values": {"r²SCAN_gap_without_the_coupling_eV": 0.49, "r²SCAN_gap_with_the_coupling_eV": 0.49, "valence_top_at": "zone-boundary point k = (0.5, 0.5, 0)", "conduction_bottom_at": "zone-boundary point k = (0, 0, 0.5)", "valence_spin_splitting_meV": 0, "valence_spin_splitting_coefficient_α_eV_Å": 0, "conduction_spin_splitting_meV": 0, "conduction_spin_splitting_coefficient_α_eV_Å": 0}, "ground_state": {"method": "r²SCAN+rVV10", "program": "dft", "energy_above_hull_meV_per_atom": 7, "magnetic_order": "none"}, "notes_on_the_results": {"notes": ["Without the coupling, neither edge is a threefold level that lies clear of the other bands, so no split-off energy is given.", "The remaining notes are on the crystal's structure and ground state.", "In r²SCAN+rVV10, a gap as narrow as this crystal's is often half the real one, or less."]}, "run_times": {"this_property": ["r²SCAN single point, 2 runs (12 atoms): 23 s (36 k-points) and 48 s (120 k-points) on 4 vCPUs (Intel Xeon).", "r²SCAN single point with band energies, 2 runs (12 atoms, 81 k-points): 12 s (bands at 40 k-points) and 21 s (bands at 140 k-points) on 16 vCPUs.", "r²SCAN single point with band energies (12 atoms, 81 k-points, bands at 11 k-points): 27 s on 4 vCPUs (Intel Xeon).", "r²SCAN+SOC single point with band energies (12 atoms, 60 k-points, with a search for the band edges over many further k-points): 14 s on 16 vCPUs (AMD EPYC).", "Together these used 19 vCPU-minutes."]}}